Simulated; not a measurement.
{"formula": "Ba2CaMoO6", "space_group": "C2/m", "property": "refractive index and optical absorption", "method": {"name": "r²SCAN by independent particles, moved to HSE06's gap, without excitons, local fields, phonons or spin–orbit coupling", "program": "dft", "known_error": "In our tests on 54 crystals with direct gaps over 1.2 eV, it missed the refractive index measured below the gap by 3% on average, while Abbe numbers were about a quarter too high, and absorption near the edge was often only half the measured."}, "notes": ["The onsets share the error of HSE06's gap. In our tests on 25 oxides of early transition metals to which it gave 2 to 4 eV, HSE06 missed the measured gap, mostly an edge of absorption, by 0.4 eV on average, and was usually too wide.", "Coordinates of k are in the reciprocal axes of the conventional cell.", "The remaining notes are on the crystal's structure and ground state.", "The gap in r²SCAN is typically 20 to 30% too narrow, by our tests."], "values": {"refractive_index_at_long_wavelengths": 2.14, "electronic_permittivity": 4.59, "refractive_index_at_589_nm": 2.22, "birefringence_at_long_wavelengths": 0.007, "birefringence_at_589_nm": 0.007, "abbe_number": 18, "onset_of_direct_absorption_at_1_per_μm_eV": 3.94, "onset_above_band_gap_eV": 0.4, "onset_of_direct_absorption_at_10_per_μm_eV": 4.05, "direct_absorption_at_589_nm_per_μm": 0, "efficiency_of_an_ideal_solar_cell_0.5_μm_thick_by_direct_absorption_percent": 0.3}, "structure": {"cell": {"a": 10.265, "b": 5.923, "c": 5.954, "beta": 125.35}, "sites": [["Ba", "4i", 0.2498, 0, 0.7487], ["Ca", "2a", 0, 0, 0], ["Mo", "2d", 0, 0.5, 0.5], ["O", "4i", 0.2721, 0, 0.2339], ["O", "8j", 0.0197, 0.2708, 0.2925]], "relaxed_in": "r²SCAN", "starting_structure": "a calculated one from the Open Quantum Materials Database"}, "ground_state": {"method": "r²SCAN", "program": "dft", "energy_above_hull_meV_per_atom": 0, "magnetic_order": "none"}, "notes_on_the_results": {"notes": ["Every transition is moved up by 0.96 eV, which makes the least direct gap 3.55 eV, as in HSE06. That is also its band gap, to within 0.02 eV.", "The transition across r²SCAN's least direct gap, at the zone-boundary point k = (1, 0, 0), is forbidden or nearly so: its Kane energy 2|p|²/m is under 0.01 eV. The first transition at that point whose mean Kane energy is 1 eV or more lies 0.49 eV higher.", "Direct absorption that is under 1 per μm, but can still matter in a thick piece, begins at the least direct gap of 3.55 eV.", "The polarisations' onsets lie close together: their spread, from where one reaches 1 per μm to where all do, is 0.02 eV.", "Up to 11 eV, the mean ε₂, smoothed by 0.1 eV, has peaks of 8.5 at 5.1 eV and 8.3 at 8.8 eV.", "The remaining notes are on the crystal's structure and ground state.", "The crystal's relaxation began in space group P2_1/c with 20 atoms in the primitive cell, and ended within 0.03 Å of the higher symmetry of space group C2/m."]}, "run_times": {"this_property": ["HSE06 single point with band energies (10 atoms, 4×4×4 k-mesh, bands at 1 k-point): 20 s on 16 vCPUs (Intel Xeon).", "r²SCAN single point with independent-particle optics (10 atoms, 5×5×5 k-mesh, 92 bands, k·p interpolation between the k-points): 57 s on 4 vCPUs (Intel Xeon).", "r²SCAN single point with independent-particle optics (10 atoms, 5×5×5 k-mesh, 1 k-point for the optics, 37 empty bands): 25 s on 4 vCPUs (Intel Xeon).", "Together these used 11 vCPU-minutes."]}}